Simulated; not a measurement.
{"formula": "W0.238Mo0.762S2", "space_group": "P6_3/mmc", "property": "random alloy", "of": {"alloy": "W1-xMoxS2", "x": 0.762}, "method": {"name": "r²SCAN+rVV10 on a special quasirandom cell of 126 atoms, at 0 K and without the entropy of mixing; the gap is HSE06's without spin–orbit coupling, self-consistent on one k-point, plus what a dense mesh adds in the end members, and with degenerate band edges averaged", "program": "The DFT code, and icet 4.0 for the arrangement", "known_error": "In our tests on 150 semiconductors to which it gave 1 to 4 eV, HSE06 missed the measured gap by 0.3 eV on average, and was up to about 1 eV too narrow in ionic ones; in 15 alloys, mostly of tetrahedral semiconductors, its bowing was 0.2 eV off on average."}, "notes": ["A point with no name holds a band edge of an end member, and in the alloy may lie on a valley's slope.", "The distances are means over each shared site's 6 nearest atoms.", "The formation energy is relative to bcc Mo, bcc W and orthorhombic S₈.", "Our list of phases has no other structure of this formula, so none was compared.", "Coordinates of k are in the reciprocal axes of the conventional cell."], "values": {"band_gap_eV": 1.48, "band_gap_with_spin_orbit_eV": 1.45, "gap_type": "indirect", "valence_top_at": "Γ", "conduction_bottom_at": "K", "least_direct_gap_at_the_points_calculated_eV": 2.15, "gaps_to_the_conduction_edge_at_other_points_eV": {"near k = (0.17, 0.17, 0)": 1.51}, "bowing_at_this_x_eV": 0.24, "bowing_with_spin_orbit_eV": 0.31, "end_members_gaps_in_this_structure_eV": {"WS2": 1.57, "MoS2": 1.47}, "mixing_energy_meV_per_atom": -1.1, "interaction_parameter_eV_per_shared_site": -0.019, "formation_energy_eV_per_atom": -0.975, "density_g_per_cm3": 5.54, "volume_Å3_per_atom": 18.08, "volume_above_vegards_law_percent": 0.0, "mean_nearest_neighbour_distances_Å": {"W–S": 2.4, "Mo–S": 2.4}}, "structure": {"cell": {"a": 3.173, "c": 12.444}, "sites": [[{"W": 0.238, "Mo": 0.762}, "2c", "1/3", "2/3", 0.25], ["S", "4f", "1/3", "2/3", 0.6249]], "relaxed_in": "r²SCAN+rVV10", "starting_structure": "one between the relaxed WS2 and MoS2, both begun in the structure of WS2, which is a measured one from the Crystallography Open Database"}, "ground_state": {"method": "r²SCAN+rVV10", "program": "dft", "energy_above_hull_meV_per_atom": 0}, "notes_on_the_results": {"notes": ["The gap with spin–orbit coupling is HSE06's, less the 0.03 eV that the coupling takes from r²SCAN+rVV10's gap in this cell.", "The bowing is of the gap from Γ to K, which is 1.67 eV in WS2 and 1.47 in MoS2.", "The structure is the supercell's average, in WS2's symmetry, and the atoms lie up to 0.01 Å from its sites. A learned potential took the relaxation's first steps, and DFT finished it."]}, "run_times": {"this_property": ["r²SCAN+rVV10 single point, 5 runs (6 atoms): from 3 s (72 k-points) to 18 s (98 k-points, spin-polarised) on 4 vCPUs, summing to 55 s.", "r²SCAN+rVV10 relaxation, 4 runs (6 atoms): from 9 s (432 k-points, 4 steps) to 48 s (98 k-points, 11 steps) on 4 vCPUs (AMD EPYC), summing to 2.1 min.", "r²SCAN+rVV10 relaxation (126 atoms, 2×2×2 k-mesh, 6 steps): 17 min on 16 vCPUs (AMD EPYC).", "r²SCAN+rVV10 single point with band energies, 8 runs (6 atoms): from 6 s (98 k-points, bands at 8 k-points) to 11 s (98 k-points, bands at 21 k-points) on 4 vCPUs, summing to 63 s.", "r²SCAN+rVV10 single point with band energies (126 atoms, 1 k-point, bands at 5 k-points): 4.4 min on 16 vCPUs (AMD EPYC).", "r²SCAN+rVV10+SOC single point with band energies, 3 runs (6 atoms): from 15 s (72 k-points, bands at 10 k-points) to 31 s (21 k-points, bands at 3 k-points) on 4 vCPUs, summing to 76 s.", "r²SCAN+rVV10+SOC single point with band energies (126 atoms, 1 k-point, bands at 2 k-points): 13 min on 32 vCPUs (AMD EPYC).", "The learned potential PET-MAD, first guess at the structure, which DFT may not use (6 atoms): 11 s on 4 vCPUs (Intel Xeon).", "The learned potential PET-MAD, relaxations of the shaken end members, with the choice of their supercell (126 atoms): 30 s on 4 vCPUs (Intel Xeon).", "HSE06 single point with band energies, 4 runs (6 atoms, bands at 3 k-points): from 18 s to 28 s (both of those: 243 k-points) on 16 vCPUs (AMD EPYC), summing to 93 s.", "icet and the learned potential PET-MAD, search for a special quasirandom structure, and its relaxation to start DFT from (126 atoms): 37 s on 4 vCPUs (Intel Xeon).", "HSE06 single point with unfolded bands (126 atoms, 1 k-point, bands at 3 k-points): 14 min on 32 vCPUs (AMD EPYC).", "Together these used 21 vCPU-hours.", "Of these, the runs added for a random alloy's supercell used 21 vCPU-hours.", "Its runs, timed or not, include those on its pure end members."]}}